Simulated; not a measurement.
{"formula": "C8H20Br2CoN4O4", "space_group": "P2_1/c", "property": "refractive index and optical absorption", "method": {"name": "r²SCAN+rVV10 by independent particles, moved to HSE06's gap, without excitons, local fields, phonons or spin–orbit coupling", "program": "dft", "known_error": "We have no test on magnets, and in our tests on 54 other crystals with direct gaps over 1.2 eV, it missed the refractive index measured below the gap by 3% on average."}, "notes": ["The onsets share the error of HSE06's gap. In our tests on 44 magnetic insulators of 3d metals, HSE06 missed the measured gap, mostly an edge of absorption, by 0.7 eV on average, and was usually too wide.", "The remaining notes are on the crystal's structure and ground state.", "Without a U, the gap in r²SCAN+rVV10 of a compound with moments on an open d shell can be several times too narrow.", "r²SCAN+rVV10 can choose the wrong magnetic order, or give one to a crystal that really has none."], "caution": "Some of these results are doubtful; see the notes after them.", "structure": {"cell": {"a": 7.534, "b": 11.943, "c": 8.761, "beta": 89.95}, "sites": [["N", "4e", 0.1144, 0.1637, 0.0097], ["N", "4e", 0.2118, 0.5645, 0.3675], ["H", "4e", 0.0568, 0.7031, 0.6356], ["H", "4e", 0.0773, 0.5843, 0.1743], ["H", "4e", 0.2855, 0.1366, 0.493], ["H", "4e", 0.3098, 0.1408, 0.1584], ["H", "4e", 0.3257, 0.6517, 0.0221], ["H", "4e", 0.1738, 0.1339, 0.6675], ["H", "4e", 0.3609, 0.5607, 0.5386], ["H", "4e", 0.4225, 0.7037, 0.1936], ["H", "4e", 0.4056, 0.1623, 0.6657], ["H", "4e", 0.4651, 0.5652, 0.137], ["Co", "2a", 0, 0, 0], ["C", "4e", 0.207, 0.5921, 0.2266], ["C", "4e", 0.2386, 0.2033, 0.0931], ["C", "4e", 0.281, 0.176, 0.6055], ["C", "4e", 0.3631, 0.6306, 0.1384], ["O", "4e", 0.0247, 0.2465, 0.9296], ["O", "4e", 0.381, 0.5722, 0.4288], ["Br", "4e", 0.1877, 0.562, 0.7456]], "relaxed_in": "r²SCAN+rVV10", "starting_structure": "a measured one from the Crystallography Open Database"}, "values": {"refractive_index_at_long_wavelengths": 1.61, "electronic_permittivity": 2.59, "refractive_index_at_589_nm": 1.63, "refractive_index_at_589_nm_by_polarisation": {"at 38° from a": 1.57, "along b": 1.58, "at 38° from c": 1.73}, "birefringence_at_long_wavelengths": 0.146, "birefringence_at_589_nm": 0.154, "abbe_number": 49, "onset_of_direct_absorption_at_1_per_μm_eV": 4.97, "onset_above_band_gap_eV": 0.89, "onset_of_direct_absorption_at_10_per_μm_eV": 6.35, "direct_absorption_at_589_nm_per_μm": 0, "efficiency_of_an_ideal_solar_cell_0.5_μm_thick_by_direct_absorption_percent": 0.0}, "ground_state": {"method": "r²SCAN+rVV10", "program": "dft", "energy_above_hull_meV_per_atom": 336, "magnetic_order": "antiferromagnetic", "kind_of_order_is_decided_in_this_method": false}, "notes_on_the_results": {"notes": ["Every transition is moved up by 2.39 eV, which makes the least direct gap 4.08 eV, as in HSE06. That is also its band gap, to within 0.02 eV.", "The transition across r²SCAN+rVV10's least direct gap, at Γ, is forbidden or nearly so: its Kane energy 2|p|²/m is under 0.01 eV. No transition at that point up to 3.0 eV higher has a mean Kane energy of 1 eV.", "Direct absorption that is under 1 per μm, but can still matter in a thick piece, begins at the least direct gap of 4.08 eV.", "Some polarisation reaches 1 per μm at 4.95 eV, and at 5.08 eV all of them do, a spread of 0.13 eV. The first polarisation lies at 18° from a and the last at 23° from c, 85° apart.", "Up to 11 eV, the mean ε₂, smoothed by 0.1 eV, has peaks of 0.29 at 5.1 eV, 0.44 at 6.4 eV, 2.8 at 7.3 eV and 1.6 at 8.5 eV.", "The shift exceeds the gap that it corrects, so the strength of the absorption near the edge is uncertain. Where that absorption is strong, the index is uncertain too, even at long wavelengths. In a magnet one shift for all transitions is crude, and those within an ion's own shell, which colour many such crystals, are missing.", "The remaining notes are on the crystal's structure and ground state.", "The crystal's relaxation moved far from the starting structure.", "Its volume ends 7% smaller than in the measured structure from which it began. The calculation leaves out thermal and zero-point expansion.", "The magnetic order is undecided, since the lowest states are too close to rank with confidence. The spins lie 7.4 Å or more apart and hardly couple, so they would be paramagnetic at all but the lowest temperatures."]}, "run_times": {"this_property": ["HSE06 single point with band energies (78 atoms, 12 k-points, bands at 6 k-points, spin-polarised): 3.6 min on 32 vCPUs (Intel Xeon).", "r²SCAN+rVV10 single point with independent-particle optics (78 atoms, 60 k-points, 327 bands, k·p interpolation between the k-points, spin-polarised): 5.0 min on 16 vCPUs (Intel Xeon).", "r²SCAN+rVV10 single point with independent-particle optics (78 atoms, 60 k-points, 1 k-point for the optics, 111 empty bands, spin-polarised): 7.4 min on 16 vCPUs (Intel Xeon).", "Together these used 5.3 vCPU-hours."]}}